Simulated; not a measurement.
{"formula": "Li(NH3)BH4", "space_group": "Pnma", "property": "electronic permittivity and Born charges", "method": {"name": "HSE06 perturbation theory, with the ions held, on the structure from r²SCAN+rVV10", "program": "dft", "known_error": "In our tests of HSE06 on 19 crystals without moments, the electronic permittivity was typically 2% from the measured one, and at worst 35% too low, but no tested crystal was molecular or hydrogen-bonded."}, "notes": ["The indices and the reflectance, at normal incidence, hold well below the gap and above the vibrations, and the polarisability is by Clausius and Mossotti's relation. A single permittivity is a mean over directions, and the single index and the reflectance follow from the mean electronic permittivity. The principal indices are listed lowest first, and the birefringence is their spread.", "Tensors have x along a and y in the plane of a and b, and a Born tensor is that of the atom at its site's listed position, with a row for each direction of the field. An element's sites are numbered in the structure's order.", "The remaining notes are on the crystal's structure and ground state.", "The gap in r²SCAN+rVV10 is typically 20 to 30% too narrow, by our tests."], "caution": "Some of these results are doubtful; see the notes after them.", "structure": {"cell": {"a": 5.673, "b": 4.392, "c": 14.001}, "sites": [["Li", "4c", 0.1235, 0.25, 0.0737], ["B", "4c", 0.0785, 0.25, 0.8998], ["N", "4c", 0.4235, 0.25, 0.15], ["H", "4c", 0.2629, 0.25, 0.9454], ["H", "4c", 0.3876, 0.25, 0.2212], ["H", "4c", 0.408, 0.25, 0.5459], ["H", "8d", 0.0291, 0.0666, 0.3616], ["H", "8d", 0.0714, 0.0261, 0.8487]], "relaxed_in": "r²SCAN+rVV10", "starting_structure": "a calculated one from the Materials Project"}, "values": {"electronic_permittivity": 2.19, "refractive_index": 1.48, "principal_refractive_indices": [1.461, 1.476, 1.501], "birefringence": 0.04, "reflectance_below_the_gap": 0.037, "electronic_polarisability_Å3_per_formula_unit": 5.91, "electronic_permittivity_tensor": [[2.13, 0, 0], [0, 2.25, 0], [0, 0, 2.18]], "born_charges_e": [{"site": "Li", "mean": 0.95, "tensor": [[0.8, 0, 0.04], [0, 1.11, 0], [0.06, 0, 0.93]]}, {"site": "B", "mean": 0.19, "tensor": [[0.18, 0, 0.1], [0, 0.21, 0], [0.02, 0, 0.18]]}, {"site": "N", "mean": -0.72, "tensor": [[-0.84, 0, -0.09], [0, -0.65, 0], [-0.06, 0, -0.68]]}, {"site": "H1", "mean": -0.31, "tensor": [[-0.43, 0, -0.13], [0, -0.18, 0], [-0.13, 0, -0.32]]}, {"site": "H2", "mean": 0.28, "tensor": [[0.3, 0, 0.02], [0, 0.26, 0], [-0.02, 0, 0.26]]}, {"site": "H3", "mean": -0.31, "tensor": [[-0.36, 0, -0.14], [0, -0.24, 0], [-0.18, 0, -0.34]]}, {"site": "H4", "mean": 0.27, "tensor": [[0.32, -0.04, 0.04], [0, 0.25, -0.09], [0.03, -0.07, 0.25]]}, {"site": "H5", "mean": -0.31, "tensor": [[-0.15, -0.03, 0], [-0.03, -0.51, -0.22], [0.01, -0.18, -0.27]]}]}, "ground_state": {"method": "r²SCAN+rVV10", "program": "dft", "energy_above_hull_meV_per_atom": 0, "magnetic_order": "none"}, "notes_on_the_results": {"notes": ["The structure's stability wasn't tested in HSE06. In r²SCAN+rVV10 a vibration at Γ is imaginary, at 97i cm⁻¹."]}, "run_times": {"this_property": ["HSE06 single point (40 atoms, 8 k-points): 9 s on 16 vCPUs (AMD EPYC).", "HSE06 DFPT permittivity and Born charges with their ground state (40 atoms, 8 k-points, further k-points of its own for the field's response): 34 s on 16 vCPUs (AMD EPYC).", "Together these used 11 vCPU-minutes."]}}